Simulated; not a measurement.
{"material": "amorphous Ge₂₈Sb₅Se₄₃Te₂₄", "family": "infrared chalcogenide glasses", "design": {"base": "Se", "second": "Te", "second_percent": 24, "third": "Ge", "third_percent": 28, "fourth": "Sb", "fourth_percent": 5}, "nominal_atomic_percent": {"Ge": 28.0, "Sb": 5.0, "Se": 43.0, "Te": 24.0}, "method": "One cell of this glass, which learned potentials quenched from the melt and DFT then relaxed. One cell's values scatter about the glass's. The melts were cooled under a load, which was chosen to bring six trial glasses near their measured densities. So fast a quench leaves more disorder than a real glass has, and the composition may really crystallise or unmix. VASP then calculated the cells in r²SCAN+rVV10 at one k-point, without spin. A learned potential proposes how the ions follow a strain or a field, and directions in which it slides are pinned. That can leave one cell's modulus a fifth too high. The moduli are Voigt's averages, an upper bound. Neighbours are counted within 0.4 Å of the sum of their covalent radii but not across four-membered rings, and their means are over the atoms. The mean bond length averages each kind of bond's median. The formation energy is from the elements' crystals and molecules, with no correction. The electrons' responses are plain r²SCAN's. The spectrum is of independent electrons on a finer mesh, with the empty bands raised by HSE06's shift. Tauc's line is fitted where α is 100,000 to 400,000 per cm. The index is at 1550 nm, from that spectrum alone. The index leaves out the defects' absorption, below the Tauc gap or under 0.25 eV in r²SCAN. A nearly gapless cell's index can be a fifth from the others'.", "check_against_measurements": {"summary": "Against measurements on chalcogenide films and glasses, this method's mean error, and its root-mean-square error in a change, were: density 3% low and 4% (32 cases, and 1 with no value); Young's modulus 14% low and 20% (32 cases); index 7% high and 11% (18 cases); dielectric constant κ 4% high and 24% (8 cases, and 2 with no value); Tauc gap 22% low and 29% (27 cases). Over amorphous materials of all sorts, they were 1% high and 2% for 50 bond lengths, and 1% high and 13% for 53 coordination numbers. Between like materials the Tauc gap did no better than predicting no change. There were too few cases to judge dielectric constant κ. No formation energy or thermal conductivity was compared.", "properties": {"density": {"bar": "met", "least_change_taken_as_resolved": "10%"}, "Young's modulus": {"bar": "missed, with an error in a change of 20%, against a bar of 13% and 44% for predicting no change", "least_change_taken_as_resolved": "22%"}, "refractive index": {"bar": "missed, with an error in a change of 11%, against a bar of 3.5% and 22% for predicting no change", "least_change_taken_as_resolved": "13%"}, "mean bond length": {"bar": "missed, with an error in a change of 2.7% among films, against a bar of 2% and 22% for predicting no change", "least_change_taken_as_resolved": "4%"}, "mean coordination number": {"bar": "missed, with an error in a change of 13% (15% among films), against a bar of 10% and 69% for predicting no change", "least_change_taken_as_resolved": "17%"}}, "failed": {"Tauc gap, between like materials": "an error in a change of 29%, against a bar of 9% and 24% for predicting no change"}}, "atoms_in_the_cell": {"Ge": 28, "Sb": 4, "Se": 43, "Te": 24}, "density_g_per_cm3": 4.805, "youngs_modulus_gpa": 19.738, "mean_coordination": 2.646, "mean_bond_length_angstrom": 2.5, "formation_energy_ev_per_atom": -0.107, "bulk_modulus_gpa": 15.857, "shear_modulus_gpa": 7.635, "failures": [], "structure_from_the_learned_potential": {"cubic_cell_side_angstrom": 14.543, "positions_angstrom": {"Ge": [[7.978, 8.556, 8.621], [5.996, 5.452, 13.077], [13.039, 0.58, 7.432], [1.105, 1.249, 1.03], [5.842, 11.262, 2.272], [8.054, 12.065, 4.946], [4.64, 14.53, 8.156], [10.467, 12.937, 13.445], [2.327, 11.356, 6.716], [0.381, 1.966, 10.646], [2.668, 10.259, 14.279], [3.815, 0.761, 11.147], [14.039, 4.957, 10.526], [5.775, 0.641, 5.061], [13.158, 14.517, 3.764], [3.312, 3.589, 1.652], [12.44, 3.158, 2.673], [11.406, 9.865, 12.223], [3.136, 5.898, 6.626], [2.699, 11.298, 3.078], [11.491, 3.698, 7.926], [0.193, 6.587, 1.773], [12.215, 8.14, 0.822], [7.556, 3.452, 2.421], [2.854, 4.772, 3.83], [2.453, 7.067, 12.881], [10.243, 0.881, 1.67], [9.217, 7.079, 13.819]], "Sb": [[6.882, 3.748, 11.196], [6.827, 5.72, 7.293], [2.286, 8.85, 8.923], [8.153, 11.919, 8.968]], "Se": [[4.512, 6.14, 8.521], [7.684, 10.261, 3.369], [13.265, 3.145, 11.897], [13.369, 2.805, 6.726], [9.883, 8.454, 1.13], [14.377, 0.039, 9.347], [6.705, 11.555, 6.819], [11.939, 1.978, 0.494], [9.552, 4.808, 14.476], [0.517, 5.33, 3.743], [12.947, 5.894, 0.385], [9.897, 10.004, 8.601], [3.761, 8.98, 12.474], [10.404, 12.119, 5.41], [9.358, 11.007, 12.66], [4.067, 6.704, 4.565], [4.053, 9.858, 7.267], [6.929, 7.65, 13.328], [7.677, 14.101, 3.848], [4.069, 9.62, 1.877], [7.246, 8.121, 6.404], [8.017, 1.564, 1.078], [2.29, 7.184, 0.769], [1.741, 0.825, 12.28], [1.324, 3.828, 9.512], [10.733, 0.106, 7.593], [3.793, 5.263, 12.136], [13.012, 9.89, 14.004], [6.48, 12.115, 0.162], [1.252, 10.491, 4.747], [13.764, 13.506, 5.834], [8.219, 6.337, 9.423], [3.872, 2.046, 9.183], [0.732, 10.928, 8.413], [13.665, 8.574, 2.665], [0.058, 1.819, 3.344], [3.488, 1.289, 1.871], [9.649, 0.368, 12.402], [2.75, 3.63, 5.932], [12.251, 5.665, 9.073], [6.734, 0.683, 7.369], [4.57, 12.578, 3.79], [11.036, 1.251, 3.947]], "Te": [[9.897, 4.56, 6.029], [10.709, 7.426, 11.68], [11.922, 6.109, 4.985], [10.307, 1.912, 9.424], [9.426, 5.171, 2.588], [4.099, 12.589, 13.91], [1.292, 3.829, 0.112], [0.924, 7.04, 7.235], [11.259, 9.967, 4.414], [6.528, 9.993, 10.22], [9.565, 3.952, 11.706], [4.471, 12.948, 10.263], [6.346, 3.265, 4.619], [12.556, 11.529, 10.562], [0.146, 7.255, 11.62], [12.983, 13.169, 12.726], [9.906, 12.849, 1.436], [2.802, 13.93, 6.375], [13.183, 12.578, 2.021], [5.635, 4.87, 1.128], [1.326, 12.821, 1.42], [5.715, 1.544, 12.899], [11.899, 8.318, 6.583], [7.373, 14.178, 11.494]]}}, "structure_relaxed_by_dft": {"cubic_cell_side_angstrom": 14.586, "positions_angstrom": {"Ge": [[8.062, 8.603, 8.648], [6.038, 5.51, 13.132], [13.061, 0.65, 7.423], [1.062, 1.204, 0.909], [5.645, 11.401, 2.332], [7.96, 12.096, 4.899], [4.67, 14.377, 8.219], [10.483, 13.062, 13.522], [2.334, 11.12, 6.971], [0.422, 1.935, 10.657], [2.486, 10.362, 14.397], [3.841, 0.724, 11.193], [14.175, 4.947, 10.532], [5.637, 0.719, 5.018], [13.07, 0.033, 3.74], [3.295, 3.583, 1.539], [12.512, 3.228, 2.62], [11.403, 10.03, 12.275], [3.297, 5.681, 6.577], [2.522, 11.327, 3.358], [11.626, 3.872, 7.865], [0.235, 6.667, 1.736], [12.302, 8.226, 0.75], [7.564, 3.51, 2.463], [2.879, 4.718, 3.729], [2.514, 7.133, 12.947], [10.221, 0.961, 1.677], [9.251, 7.198, 13.866]], "Sb": [[6.914, 3.775, 11.246], [7.069, 5.633, 7.391], [2.59, 8.49, 9.03], [8.291, 11.993, 8.958]], "Se": [[4.659, 5.86, 8.496], [7.469, 10.275, 3.367], [13.357, 3.143, 11.9], [13.469, 2.874, 6.71], [9.965, 8.554, 1.131], [14.354, 0.049, 9.356], [6.791, 11.484, 6.877], [11.922, 2.005, 0.46], [9.594, 4.922, 14.501], [0.574, 5.399, 3.708], [13.056, 5.973, 0.305], [10.004, 10.054, 8.572], [3.708, 9.134, 12.615], [10.342, 12.123, 5.155], [9.339, 11.102, 12.821], [4.19, 6.562, 4.535], [4.119, 9.618, 7.192], [6.953, 7.726, 13.368], [7.47, 14.071, 3.748], [3.852, 9.754, 1.958], [7.291, 8.051, 6.47], [7.99, 1.634, 1.079], [2.395, 7.071, 0.779], [1.732, 0.714, 12.283], [1.389, 3.781, 9.498], [10.761, 0.185, 7.546], [3.893, 5.401, 12.082], [13.055, 10.04, 14.026], [6.263, 12.188, 0.164], [1.09, 10.464, 5.014], [13.737, 13.621, 5.798], [8.321, 6.424, 9.558], [3.936, 1.916, 9.177], [0.957, 10.562, 8.806], [13.772, 8.656, 2.588], [0.03, 1.788, 3.27], [3.455, 1.269, 1.748], [9.777, 0.408, 12.331], [2.83, 3.466, 5.77], [12.39, 5.754, 9.149], [6.693, 0.577, 7.285], [4.42, 12.64, 3.977], [10.998, 1.409, 3.942]], "Te": [[10.124, 4.872, 5.987], [10.774, 7.566, 11.763], [12.159, 6.404, 4.913], [10.235, 2.137, 9.221], [9.452, 5.233, 2.554], [3.927, 12.669, 13.885], [1.264, 3.805, 14.583], [1.089, 6.773, 7.336], [10.64, 9.688, 4.47], [6.64, 10.092, 10.243], [9.569, 3.871, 11.767], [4.538, 12.907, 10.454], [6.895, 3.132, 4.859], [12.405, 11.736, 10.571], [0.277, 7.269, 11.57], [13.017, 13.212, 12.814], [9.844, 12.974, 1.45], [2.691, 13.708, 6.617], [13.061, 12.627, 2.048], [5.606, 4.934, 1.152], [1.213, 12.9, 1.739], [5.735, 1.582, 12.953], [12.161, 8.594, 6.53], [7.45, 14.329, 11.547]]}}, "run_times": ["melt and quench on a learned NEP in LAMMPS, and an anneal on PET-MAD-S 1.6, 6 runs (99 to 101 atoms): 776 to 951 s each on 4 vCPUs (AMD EPYC).", "r²SCAN+rVV10 relaxation in VASP, 6 runs (99 to 101 atoms): 464 to 2,030 s each on 16 vCPUs (AMD EPYC, Intel Xeon).", "r²SCAN response to a field in VASP, 4 runs (99 to 101 atoms): 1,274 to 2,833 s each on 16 vCPUs (AMD EPYC, Intel Xeon).", "r²SCAN+rVV10 force constants in VASP, 4 runs (99 to 101 atoms): 488 to 837 s each on 16 vCPUs (AMD EPYC).", "r²SCAN+rVV10 elastic constants in VASP, 6 runs (99 to 101 atoms): 639 to 1,418 s each on 16 vCPUs (AMD EPYC, Intel Xeon).", "HSE06 levels in VASP, 4 runs (99 to 101 atoms): 141 to 250 s each on 16 vCPUs (AMD EPYC, Intel Xeon).", "r²SCAN optical spectrum in VASP, 4 runs (99 to 101 atoms): 428 to 678 s each on 16 vCPUs (AMD EPYC, Intel Xeon)."]}